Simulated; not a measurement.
{"formula": "CoPt3", "space_group": "Pm-3m", "property": "the elastic constants, and the bulk, shear and Young's moduli", "method": {"name": "small strains, starting from the crystal as relaxed in OFR2", "program": "VASP 6.6.1", "run_in": "OFR2", "as_run": ["VASP strained the relaxed crystal, in OFR2."], "in_general": "The cell is strained slightly along each independent direction, its atoms are relaxed, and the elastic constants are read from the stresses, in the ground state's own method and magnetic order. The moduli are Hill's means for a dense polycrystal at 0 K. They say how a perfect crystal gives at first, and nothing of when it yields or breaks. Our DFT code, VASP or ABINIT gives the forces and stresses, and our own scripts fit the constants to them. Outside our DFT code they also relax the atoms, and they correct VASP's stress for its cutoff."}, "notes": ["VASP strained the relaxed crystal, in OFR2."], "values": {"bulk_modulus_in_GPa": 252, "shear_modulus_in_GPa": 100, "Young's_modulus_in_GPa": 266}, "structure": {"cell": {"a": 3.848}, "sites": [["Co", "1a", 0, 0, 0], ["Pt", "3c", 0, 0.5, 0.5]], "relaxed_in": "OFR2", "starting_structure": "a measured one from the Crystallography Open Database"}, "notes_on_the_results": {"notes": ["Elastic constants in GPa (atoms relaxed under strains of about 2%): C₁₁ = 355, C₁₂ = 201, C₄₄ = 120.", "A polycrystal, by Hill's mean: bulk modulus 252 GPa, shear modulus 100 GPa, Young's modulus 266 GPa, Poisson's ratio 0.32."]}, "run_times": {"this_calculation": ["The learned potential PET-OMat, finite-difference Hessian to precondition DFT's relaxation, 3 runs (4 atoms): 1 s each on 4 vCPUs (AMD EPYC), summing to 3 s.", "VASP, OFR2 relaxation in a fixed cell for the elastic constants, 2 runs (4 atoms, 19×19×19 k-mesh, spin-polarised, 1 step): 26 to 69 min each on 32 vCPUs (Intel Xeon).", "VASP, OFR2 relaxation in a fixed cell for the elastic constants (4 atoms, 19×19×19 k-mesh, spin-polarised, 1 step): 26 min on 16 vCPUs (AMD EPYC).", "Together these used 58 vCPU-hours."]}}